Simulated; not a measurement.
{"formula": "YCuIn", "space_group": "P-62m", "property": "optical response and colour of a metal", "method": {"name": "r²SCAN", "program": "dft", "known_error": "In our tests on 21 metals, its reflectance near 633 nm missed the measured one by 4 percentage points in the median, but by 19 to 28 in copper, TiN and AuAl₂, and in an earlier test by 38 in VN."}, "notes": ["The spectrum is that of independent particles, without local fields or spin–orbit coupling. The free electrons' damping isn't calculated, but taken as 0.1 eV. The transitions between bands are smeared by 0.1 eV, and their lifetimes, which would smooth peaks and dips, are left out.", "A reflectance is a flat surface's at normal incidence, and the colour is that of its mirror reflection in daylight. They and ε are means over polarisations. The film is free-standing and has that mean ε, and the sunlight is AM1.5G. The sphere is far smaller than the wavelength, and a value for a range is a mean over photon energy. The dip is the lowest clear local minimum from 390 to 750 nm, and its place is only rough.", "r²SCAN puts the filled d bands of Cu too high, so any transitions from them begin too low, in a true metal by some tenths of an eV.", "The lowest plasmon is taken as the first energy at which ε₁ rises through zero with an ε₂ under 2, or under 5 if that zero is sharp. The strongest peak of energy loss can lie far higher. Over 8 eV ε₁ often grazes zero, so the plasmon can be many eV wide, and another zero could have counted. Its energy hasn't been tested against measurement."], "values": {"unscreened_plasma_energy_of_free_electrons_eV": 3.73, "least_unscreened_plasma_energy_over_polarisations_eV": 2.44, "polarisation_of_plasmon_and_onset": "along c", "lowest_plasmon_eV": 13.08, "interband_onset_eV": null, "reflectance_percent": {"450 nm": 47, "550 nm": 53, "633 nm": 51, "650 nm": 53}, "permittivity_at_633_nm": {"ε1": 1.8, "ε2": 16}, "dip_in_reflectance": {"wavelength_nm": 430, "reflectance_percent": 43}, "interband_ε2": {"0.5 eV": 24, "0.75 eV": 44, "1 eV": 35, "1.25 eV": 31, "1.5 eV": 28, "2 eV": 17, "3 eV": 14, "5 eV": 6.5}, "colour_CIELAB": {"L*": 77, "a*": -1, "b*": 5, "C*": 5}, "sunlight_absorbed_by_an_opaque_piece_percent": 43, "daylight_through_a_10_nm_film_percent": 26, "width_of_hyperbolic_range_eV": 0.0, "absorption_of_a_small_sphere_in_water_um2_per_um3": {"400 to 700 nm": 16, "700 to 1350 nm": 5.0}, "mean_interband_ε2_from_800_to_2500_nm": 33}, "structure": {"cell": {"a": 7.488, "c": 3.877}, "sites": [["Y", "3f", 0.4096, 0, 0], ["Cu", "1a", 0, 0, 0], ["Cu", "2d", "1/3", "2/3", 0.5], ["In", "3g", 0.7449, 0, 0.5]], "relaxed_in": "r²SCAN", "starting_structure": "a calculated one from the Materials Project"}, "ground_state": {"method": "r²SCAN", "program": "dft", "energy_above_hull_meV_per_atom": 0, "magnetic_order": "none"}, "notes_on_the_results": {"notes": ["The free electrons' plasma energy is 3.73 eV (2.4 across c and 5.5 along c). The plasmon is given for light polarised along c, where the crystal conducts best. That polarisation's ε₁ first rises through zero at 1.23 eV, but with an ε₂ of 24 that is too damped to count as a plasmon. The lowest zero that is sharp, or has little loss, is the plasmon at 13.08 eV.", "Up to 8 eV, the mean ε₂ of the transitions between bands has local peaks of 45 at 0.8 eV and 16 at 3.2 eV. For light polarised along c, the ε₂ of the transitions between bands is already over 1 at 0.3 eV, the lowest energy that is looked at, so no onset is given. A clear window, in which it stays under 1 just above the plasmon, is looked for only where the plasmon lies under 5 eV.", "At 633 nm, by axis, ε is 5.5 + 19i across c and −5.4 + 11i along c. Depending on the polarisation, it reflects 49% across c and 56% along c, a contrast of 8 points by the unrounded values.", "Between 0.5 and 5 eV, a small sphere of it in water absorbs with its most prominent peak at 2.80 eV, where its cross-section for each volume is 23 μm² per μm³ and ε is −0.25 + 12i for the polarisation that absorbs most. By 5 eV that cross-section has risen further, to 82. The sphere's plasmon needs ε₁ near −3.5 and a small ε₂.", "From 0.31 eV to 1.22 eV, ε₁ is negative for one polarisation and positive for another, and that is the widest of several such stretches. But to count as hyperbolic it has to be larger in size than ε₂ in both, and no such range is 0.05 eV wide. Within that stretch it comes nearest at 0.56 eV, where ε is 35 + 40i across c and −60 + 25i along c."]}, "run_times": {"this_property": ["r²SCAN single point with independent-particle optics (9 atoms, 396 k-points, 69 empty bands): 76 min on 4 vCPUs (AMD EPYC)."]}}